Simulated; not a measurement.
{"formula": "Hg(IO3)2", "space_group": "P2_1", "property": "Seebeck coefficient against doping and temperature", "of": {"carriers": "holes"}, "method": {"name": "Boltzmann equation at a constant relaxation time, on HSE06's bands with spin–orbit coupling, as our own script fitted them to its levels and r²SCAN's", "program": "The DFT code and BoltzTraP2 26.3.1", "known_error": "In our only tests with gaps over 1 eV in r²SCAN, on three oxides and TiCoSb, whose gaps reach 2.2 eV, it fell short of all 14 measured coefficients, typically by a third."}, "notes": ["BoltzTraP2 interpolated the bands from 177 k-points that symmetry leaves distinct, and misses further points near the edges by about 1 meV.", "Each mass is that of one parabolic band with as many holes and the same conductivity or Seebeck coefficient.", "The values without an axis are for grains of all orientations side by side. In so low a symmetry the axes are the conductivity's principal ones, which are found anew at each doping and temperature.", "While one sign of carrier conducts, the coefficient depends on how the relaxation time changes with energy, and not on its length. The second set of values has scattering in proportion to the density of states, which in doped crystals missed measurements by more, nearly always falling short, and sometimes had the wrong sign.", "Doping only moves the Fermi level in the static crystal's bands, which is crude at 10²¹ per cm³. Phonon drag and polarons are left out, and whether the crystal can be so doped or so heated isn't calculated.", "The remaining notes are on the crystal's structure and ground state.", "The gap in r²SCAN+rVV10 is typically 20 to 30% too narrow, by our tests."], "values": {"net_doping_per_cm3": [1e+18, 1e+19, 1e+20, 1e+21], "seebeck_coefficient_microvolt_per_K": {"300 K": [609, 412, 224, 95], "600 K": [726, 528, 333, 160], "900 K": [782, 584, 387, 198]}, "seebeck_coefficient_with_scattering_by_density_of_states_microvolt_per_K": {"300 K": [535, 338, 154, 16], "600 K": [638, 440, 246, 79], "900 K": [703, 505, 309, 127]}, "seebeck_coefficient_by_axis_microvolt_per_K": {"best conducting": {"300 K": [612, 414, 225, 86], "600 K": [723, 525, 330, 158], "900 K": [780, 582, 385, 197]}, "second": {"300 K": [608, 411, 222, 80], "600 K": [710, 512, 316, 138], "900 K": [768, 569, 372, 185]}, "third": {"300 K": [597, 400, 221, 173], "600 K": [774, 577, 384, 207], "900 K": [816, 618, 420, 223]}}, "conductivity_over_relaxation_time_1e18_per_ohm_m_s": {"300 K": [0.012, 0.12, 1.2, 8.9], "600 K": [0.0091, 0.09, 0.89, 7.6], "900 K": [0.007, 0.07, 0.69, 6.2]}, "conductivity_over_relaxation_time_by_axis_1e18_per_ohm_m_s": {"best conducting": {"300 K": [0.02, 0.19, 1.9, 14], "600 K": [0.015, 0.14, 1.4, 12], "900 K": [0.011, 0.11, 1.1, 9.8]}, "second": {"300 K": [0.013, 0.13, 1.2, 9.2], "600 K": [0.009, 0.089, 0.87, 6.9], "900 K": [0.0064, 0.064, 0.63, 5.4]}, "third": {"300 K": [0.004, 0.04, 0.36, 3.4], "600 K": [0.0037, 0.037, 0.37, 3.8], "900 K": [0.0035, 0.035, 0.35, 3.5]}}, "fermi_level_below_the_valence_band_top_eV": {"300 K": [-0.12, -0.06, 0.01, 0.12], "600 K": [-0.3, -0.19, -0.06, 0.08], "900 K": [-0.52, -0.34, -0.16, 0.03]}, "conductivity_mass_in_electron_masses": {"300 K": [2.3, 2.3, 2.4, 3.2], "600 K": [3.1, 3.1, 3.2, 3.7], "900 K": [4.0, 4.0, 4.1, 4.5]}, "seebeck_mass_in_electron_masses": {"300 K": [2.4, 2.5, 2.5, 3.4], "600 K": [3.0, 3.0, 3.1, 3.4], "900 K": [3.1, 3.1, 3.1, 3.2]}, "highest_power_factor_over_relaxation_time_1e10_W_per_m_K2_s": {"300 K": 8.0, "600 K": 19, "900 K": 24}, "doping_at_that_power_factor_per_cm3": {"300 K": 1e+21, "600 K": 1e+21, "900 K": 1e+21}, "seebeck_coefficient_at_that_power_factor_microvolt_per_K": {"300 K": 95, "600 K": 160, "900 K": 198}, "with_a_coefficient_of_at_least_100_microvolt_per_K": {"highest_power_factor_over_relaxation_time_1e10_W_per_m_K2_s": {"300 K": 7.8}, "doping_at_that_power_factor_per_cm3": {"300 K": 8e+20}, "seebeck_coefficient_at_that_power_factor_microvolt_per_K": {"300 K": 101}}, "gap_of_these_bands_eV": 4.17}, "structure": {"cell": {"a": 5.707, "b": 5.616, "c": 8.915, "beta": 102.88}, "sites": [["Hg", "2a", 0.0792, 0, 0.1724], ["I", "2a", 0.2741, 0.4816, 0.5724], ["I", "2a", 0.4355, 0.5209, 0.1526], ["O", "2a", 0.0355, 0.6902, 0.5812], ["O", "2a", 0.1688, 0.3369, 0.0686], ["O", "2a", 0.2294, 0.3216, 0.7449], ["O", "2a", 0.3109, 0.6704, 0.3022], ["O", "2a", 0.3375, 0.7552, 0.0113], ["O", "2a", 0.4714, 0.1718, 0.3402]], "relaxed_in": "r²SCAN+rVV10", "starting_structure": "a measured one from the Crystallography Open Database"}, "ground_state": {"method": "r²SCAN+rVV10", "program": "dft", "energy_above_hull_meV_per_atom": 0, "magnetic_order": "none"}, "notes_on_the_results": {"notes": ["The bands are r²SCAN's, corrected by a fit to HSE06's own levels at 36 k-points. Near the edges the fit misses a point that is left out of it by about 8 meV, on average.", "The bands have a gap of 4.17 eV, against a gap of 3.17 eV in r²SCAN with spin–orbit coupling.", "Within 0.3 eV of their top, the valence bands have maxima at the zone-boundary point k = (0.5, 0, −0.5) (one valley), at a point near k = (0.49, 0.28, 0.06) (2 valleys, 0.11 eV lower), at a point near k = (0, 0.29, 0) (2 valleys, in one spin–orbit branch, 0.13 eV lower), at a point near k = (0, 0.29, 0) (2 valleys, in one spin–orbit branch, 0.14 eV lower) and further off at other points. Here k is in the reciprocal axes of the conventional cell. Near the valence band's top the fit misses one of HSE06's own levels by 36 meV, so a valley there may be only the fit's, and the holes' masses and coefficients may be well off. Valleys with a barrier of under 15 meV between them count as one. Where the coupling parts the spins, a valley that is named for a point may lie beside it.", "The highest power factor is sought among the dopings of 10¹⁷ to 10²¹ per cm³ that give the coefficient the carriers' own sign, and leave the Fermi level within 0.5 eV of the gap. At 300, 600 and 900 K it is still rising at one of those limits. At 300 K its coefficient is under 100 μV/K in size, so the carriers' own conduction of heat would leave a poor thermoelectric."]}, "run_times": {"this_property": ["r²SCAN single point (18 atoms, 36 k-points): 23 s on 4 vCPUs (AMD EPYC).", "r²SCAN single point (18 atoms, 160 k-points): 16 s on 16 vCPUs (AMD EPYC).", "r²SCAN single point with band energies (18 atoms, 36 k-points, bands at 96 k-points): 20 s on 16 vCPUs (AMD EPYC).", "r²SCAN single point with band energies (18 atoms, 36 k-points, bands at 17 k-points): 42 s on 4 vCPUs (AMD EPYC).", "r²SCAN+SOC single point with band energies, 6 runs (18 atoms, 36 k-points): from 18 s (bands at 6 k-points) to 50 s (bands at 57 k-points) on 16 vCPUs (AMD EPYC), summing to 3.3 min.", "Gaussian-process model of a hybrid's correction to the bands, 3 runs: 1 to 2 s each on 4 vCPUs (Intel Xeon), summing to 4 s.", "HSE06+SOC single point with band energies, 3 runs (18 atoms, 12 k-points, light settings): from 2.6 min to 3.0 min (both of those: bands at 9 k-points) on 16 vCPUs (AMD EPYC), summing to 8.4 min.", "BoltzTraP2, band interpolation and Boltzmann transport (18 atoms, 30 bands, 177 irreducible k-points): 9 s on 4 vCPUs (Intel Xeon).", "BoltzTraP2, band interpolation and search for valleys (18 atoms, 30 bands, 177 irreducible k-points): 3 s on 4 vCPUs (Intel Xeon).", "Together these used 3.4 vCPU-hours."]}}